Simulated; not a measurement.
{"formula": "AlGeTe3", "space_group": "P-31m", "property": "surface energy and band edges", "of": {"face": "(0 0 0 1)", "termination": "3 Te, with Ge at 0.58 Å beneath it as cut"}, "method": {"name": "r²SCAN+rVV10 on a slab, with HSE06 for the band edges that are marked so", "program": "dft", "known_error": "In our tests on ten faces, ionisation energies were on average 0.4 eV off in HSE06 and 0.8 in r²SCAN, and up to 1.1 and 1.7 too low (MgO), and seven faces' affinities 0.3 and 0.4 eV off on average, and up to 0.9 and 1.2; the surface energy is untested."}, "notes": ["Layers, chains or molecules can stay where the learned potential left them, with forces under the limit, so the outer atoms' moves are unsure.", "The cut breaks no bond between nearest neighbours.", "The slab is bare and stoichiometric. A learned potential (PET-OMat) chose its cut and starting positions, from which r²SCAN+rVV10 relaxed it, with its middle held. A reconstruction may have been missed.", "The remaining notes are on the crystal's structure and ground state.", "The gap in r²SCAN+rVV10 is typically 20 to 30% too narrow, by our tests.", "With spin–orbit coupling a gap in r²SCAN+rVV10 is usually too narrow, so it needn't be nearer the real one than the gap without."], "structure": {"cell": {"a": 6.935, "c": 7.166}, "sites": [["Al", "2c", "1/3", "2/3", 0], ["Ge", "2e", 0, 0, 0.1662], ["Te", "6k", 0.3623, 0, 0.2469]], "relaxed_in": "r²SCAN+rVV10", "starting_structure": "a calculated one, made by putting other elements into a structure from the Materials Project or the Crystallography Open Database and relaxing it with the learned potential PET-OMat", "slab": {"atoms": 30, "thickness_A": 21.5, "surface_cell": {"a": 6.93, "b": 6.93, "gamma": 120.0}}}, "values": {"surface_energy_J_per_m2": 0.14, "cleavage_energy_meV_per_A2": 16.9, "ionisation_energy_eV": 5.53, "electron_affinity_eV": 4.17, "ionisation_energy_hse06_eV": 5.7, "electron_affinity_hse06_eV": 4.04, "gap_at_face_eV": 1.36, "tensile_surface_stress_averaged_over_directions_N_per_m": 0.0, "outer_atoms_move_out_from_slab_middle_A": {"Te": -0.01}}, "ground_state": {"method": "r²SCAN+rVV10", "program": "dft", "energy_above_hull_meV_per_atom": 0, "magnetic_order": "none"}, "notes_on_the_results": {"notes": ["The values leave out spin–orbit coupling, which takes the crystal's gap from 1.36 to 1.12 eV, and can move both band edges."]}, "run_times": {"this_property": ["The learned potential PET-OMat, first guess at the structure, which DFT may not use (10 atoms): 10 s on 4 vCPUs (AMD EPYC).", "The learned potential PET-OMat, screening and relaxations of candidate slabs, 3 runs (at most 128 atoms): from 60 s (1 face) to 4.3 min (13 faces) on 16 vCPUs (AMD EPYC), summing to 7.4 min.", "r²SCAN+rVV10 relaxation in a fixed cell, 2 runs (cell with vacuum): 8 s (20 atoms, 9 k-points, 4 steps) and 23 s (50 atoms, 3 k-points, 5 steps) on 16 vCPUs (AMD EPYC).", "r²SCAN+rVV10 single point, 3 runs: from 7 s (10 atoms, 36 k-points) to 20 s (10 atoms, 66 k-points) on 4 vCPUs (AMD EPYC), summing to 38 s.", "r²SCAN+rVV10 single point (50 atoms, 6 k-points, cell with vacuum): 4 s on one H100 GPU.", "r²SCAN+rVV10 relaxation in a fixed cell (30 atoms, 9 k-points, cell with vacuum, 2 steps): 17 s on 4 vCPUs (AMD EPYC 9R45).", "r²SCAN+rVV10 relaxation in a fixed cell, 6 runs (cell with vacuum): from 32 s (30 atoms, 6 k-points, 7 steps) to 2.3 min (50 atoms, 24 k-points, 7 steps) on 16 vCPUs (AMD EPYC), summing to 6.9 min.", "r²SCAN+rVV10 single point, 3 runs: from 9 s (20 atoms, 4 k-points, cell with vacuum) to 31 s (30 atoms, 9 k-points, cell with vacuum) on 4 vCPUs, summing to 51 s.", "r²SCAN+rVV10 single point, 9 runs: from 11 s (30 atoms, 4 k-points, cell with vacuum) to 2.1 min (50 atoms, 48 k-points, cell with vacuum) on 16 vCPUs (AMD EPYC), summing to 6.4 min.", "r²SCAN+rVV10 single point with band energies, 3 runs (cell with vacuum): from 14 s (30 atoms, 9 k-points, bands at 7 k-points) to 2.5 min (80 atoms, 6 k-points, bands at 11 k-points) on 16 vCPUs (AMD EPYC), summing to 3.8 min.", "r²SCAN+rVV10 single point with band energies, 2 runs (10 atoms, bands at 1 k-point): 4 s (3×3×3 k-mesh) and 6 s (4×4×4 k-mesh) on 4 vCPUs.", "HSE06 single point with band energies (10 atoms, 4×4×4 k-mesh, bands at 4 k-points): 25 s on 16 vCPUs (AMD EPYC).", "HSE06 single point, 4 runs (cell with vacuum): from 13 s (20 atoms, 4 k-points) to 2.4 min (30 atoms, 9 k-points) on 16 vCPUs, summing to 5.4 min.", "Together these used 8.3 vCPU-hours and 4 s of an H100.", "These runs were for 4 cuts of its faces together."]}}